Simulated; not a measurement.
{"formula": "Ge(N2H6)F6·H2O", "space_group": "Pnma", "property": "spin–orbit splittings at the band edges", "method": {"name": "r²SCAN with spin–orbit coupling", "program": "dft", "known_error": "In our tests on 11 semiconductors with no atom heavier than tellurium, r²SCAN's split-off energies were typically 5% under the measured ones (in Carrier and Wei, arXiv:cond-mat/0403409), while its gaps are usually too narrow, and its spin splittings have had only one test against measurement (Sakano et al., arXiv:1205.3005)."}, "notes": ["The bands, and so the gap, were made self-consistent with spin–orbit coupling, with no atom moved.", "The crystal has an inversion, which with time reversal keeps every level twofold, so no band's spins are split.", "Coordinates of k are in the reciprocal axes of the conventional cell.", "The remaining notes are on the crystal's structure and ground state.", "In a crystal of molecules, the gap in r²SCAN+rVV10 was typically 35 to 45% narrower than by G₀W₀ in our tests."], "values": {"r²SCAN_gap_without_the_coupling_eV": 6.78, "r²SCAN_gap_with_the_coupling_eV": 6.79, "valence_top_at": "near k = (0, 0, 0.42)", "conduction_bottom_at": "Γ", "valence_spin_splitting_meV": 0, "valence_spin_splitting_coefficient_α_eV_Å": 0, "conduction_spin_splitting_meV": 0, "conduction_spin_splitting_coefficient_α_eV_Å": 0}, "structure": {"cell": {"a": 8.721, "b": 9.103, "c": 7.271}, "sites": [["N", "8d", 0.0394, 0.0295, 0.0782], ["H", "4c", 0.2656, 0.25, 0.8526], ["H", "4c", 0.3201, 0.25, 0.057], ["H", "8d", 0.0407, 0.5767, 0.8356], ["H", "8d", 0.0921, 0.5558, 0.1461], ["H", "8d", 0.1211, 0.1086, 0.0351], ["Ge", "4c", 0.1574, 0.25, 0.4875], ["O", "4c", 0.2282, 0.25, 0.9791], ["F", "4c", 0.3372, 0.25, 0.6262], ["F", "4c", 0.4907, 0.25, 0.1615], ["F", "8d", 0.0811, 0.1119, 0.6335], ["F", "8d", 0.2429, 0.1101, 0.3449]], "relaxed_in": "r²SCAN+rVV10", "starting_structure": "a measured one from the Crystallography Open Database"}, "ground_state": {"method": "r²SCAN+rVV10", "program": "dft", "energy_above_hull_meV_per_atom": 65, "magnetic_order": "none"}, "notes_on_the_results": {"notes": ["Without the coupling, neither edge is a threefold level that lies clear of the other bands, so no split-off energy is given.", "The remaining notes are on the crystal's structure and ground state.", "Its volume ends 5% smaller than in the measured structure from which it began. The calculation leaves out thermal and zero-point expansion."]}, "run_times": {"this_property": ["r²SCAN single point, 2 runs (72 atoms): 27 s (16 k-points) and 71 s (72 k-points) on 4 vCPUs (Intel Xeon 6975P-C).", "r²SCAN single point with band energies, 2 runs (72 atoms, 16 k-points): 56 s (bands at 15 k-points) and 69 s (bands at 40 k-points) on 4 vCPUs (Intel Xeon 6975P-C).", "r²SCAN+SOC single point with band energies (72 atoms, 16 k-points, with a search for the band edges over many further k-points): 27 s on 16 vCPUs (AMD EPYC).", "Together these used 22 vCPU-minutes."]}}